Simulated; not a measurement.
{"formula": "Ti", "space_group": "P6/mmm", "property": "surface energy and work function", "of": {"face": "(1 0 -1 0)", "termination": "half a plane of Ti, with Ti at 1.32 Å beneath it as cut"}, "method": {"name": "r²SCAN on a slab", "program": "dft", "known_error": "In our r²SCAN tests, work functions were 0.2 eV too low on average and up to 0.7 (37 faces of 16 crystals), and five elements' mean surface energies within 21% of measurement; compounds' are untested."}, "notes": ["The surface stress is rough: in our test on one face of a metal, it went from 0.8 to 1.9 N/m with the mesh and the thickness.", "The cut leaves half of one plane on each side, and a face that ends in a whole plane can have very different values.", "The cut breaks 54.3 Ti–Ti (2.64 to 2.99 Å) bonds per nm², for the two new faces together.", "The slab is bare and stoichiometric. A learned potential (PET-OMat) chose its cut and starting positions, from which r²SCAN relaxed it. A reconstruction may have been missed, and no other thickness was tried."], "structure": {"cell": {"a": 4.568, "c": 2.825}, "sites": [["Ti", "1a", 0, 0, 0], ["Ti", "2d", "1/3", "2/3", 0.5]], "relaxed_in": "r²SCAN", "starting_structure": "a calculated one from the Materials Project", "slab": {"atoms": 24, "thickness_A": 15.8, "surface_cell": {"a": 2.82, "b": 9.14, "gamma": 90.0}}}, "values": {"surface_energy_J_per_m2": 2.45, "work_function_eV": 3.95, "tensile_surface_stress_averaged_over_directions_N_per_m": 1.3, "outer_atoms_move_out_from_slab_middle_A": {"Ti": -0.33}}, "measured": ["Measured on Ti (phase not stated): mean surface energy 1.69 J/m² (at melting point).", "Measured on Ti (P63/mmc): mean surface energy 1.7 J/m².", "Measured on Ti (phase not stated): mean surface energy 1.69 J/m² (solid-vapor, at the melting point).", "Measured on Ti (P63/mmc): work function 4.3 eV.", "Measured on Ti (P63/mmc): work function 4.33 eV (approximate)."], "ground_state": {"method": "r²SCAN", "program": "dft", "energy_above_hull_meV_per_atom": 6, "magnetic_order": "none"}, "notes_on_the_results": {"notes": ["Another cut of this face gives 2.36 J/m², as the mean of its two sides.", "The remaining notes are on the crystal's structure and ground state.", "The crystal lies 6 meV per atom above another structure of this formula, one from the Materials Project in space group P6/mmm, which starts out like this one and relaxes to a lower minimum."]}, "run_times": {"this_property": ["The learned potential PET-OMat, first guess at the structure, which DFT may not use (3 atoms): 8 s on 4 vCPUs (AMD EPYC).", "The learned potential PET-OMat, screening and relaxations of candidate slabs, 4 runs (at most 112 atoms): from 21 s (1 face) to 73 s (11 faces) on 16 vCPUs, summing to 2.5 min.", "r²SCAN relaxation in a fixed cell, 5 runs (cell with vacuum): from 70 s (18 atoms, 64 k-points, 4 steps) to 3.4 min (36 atoms, 40 k-points, 5 steps) on 16 vCPUs (AMD EPYC), summing to 11 min.", "r²SCAN single point, 5 runs: from 10 s (6 atoms, 2,040 k-points) to 96 s (24 atoms, 120 k-points, cell with vacuum) on 16 vCPUs (AMD EPYC), summing to 4.9 min.", "r²SCAN single point, 5 runs: from 4 s (3 atoms, 3,312 k-points) to 34 s (6 atoms, 2,040 k-points) on 4 vCPUs (AMD EPYC), summing to 1.8 min.", "Together these used 5.0 vCPU-hours.", "These runs were for 5 cuts of its faces together."]}}